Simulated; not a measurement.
{"formula": "Sc2Pt3Si5", "space_group": "Cmc2_1", "property": "relaxed structure and formation energy", "method": {"name": "r²SCAN", "program": "dft", "known_error": "On alloys and other crystals with few anions or none in our tests, it missed measured formation enthalpies by 0.05 eV per atom and volumes by 1.5% on average. Its competing phases and elements may have used any of our builds. Put on one zero, their energies agreed within 0.13 meV per atom in nine of ten, but about one magnetic run in fifty ended in another state."}, "notes": ["A learned potential took the relaxation's first steps, and DFT finished it. No distortion of lower symmetry was looked for, except any that an order of spins or orbitals brings, so the crystal may be unstable against one.", "The values with spin–orbit coupling rest on a further run, with no atom moved. All the others leave it out.", "The hull is built from a list of measured and predicted phases of these elements, in the same method. Most of those were relaxed by a learned potential and then loosely by DFT, which in a few left the potential's cell as it was.", "In our tests the cohesive energies of 22 transition metals missed by 0.4 eV per atom on average, and a compound carries its elements' errors in proportion.", "The states at the Fermi level are averaged over about 0.1 eV.", "A label such as Sc1 counts that element's sites, in the structure's order.", "The formation energy is relative to hcp Sc (ferromagnetic in r²SCAN, unlike the real metal; the moments lower that metal by about 40 meV per Sc atom), fcc Pt and diamond Si.", "Our list of phases has no other structure of this formula, so none was compared."], "structure": {"cell": {"a": 4.09, "b": 23.018, "c": 6.702}, "sites": [["Sc", "4a", 0, 0.0198, 0], ["Sc", "4a", 0, 0.3256, -0.0045], ["Pt", "4a", 0, 0.1061, 0.7323], ["Pt", "4a", 0, 0.2768, 0.5453], ["Pt", "4a", 0, 0.4446, 0.777], ["Si", "4a", 0, 0.1025, 0.3634], ["Si", "4a", 0, 0.2053, 0.8242], ["Si", "4a", 0, 0.2126, 0.2438], ["Si", "4a", 0, 0.3829, 0.4697], ["Si", "4a", 0, 0.4523, 0.1572]], "relaxed_in": "r²SCAN", "before_relaxation": {"source": "a calculated one from the Alexandria database", "space_group": "Cmc2_1", "cell": {"a": 4.144, "b": 23.124, "c": 6.669}, "sites": [["Sc", "4a", 0, 0.0192, 0], ["Sc", "4a", 0, 0.325, 0.0007], ["Pt", "4a", 0, 0.1058, 0.7305], ["Pt", "4a", 0, 0.2772, 0.541], ["Pt", "4a", 0, 0.4445, 0.7805], ["Si", "4a", 0, 0.1036, 0.3573], ["Si", "4a", 0, 0.2055, 0.8213], ["Si", "4a", 0, 0.211, 0.2397], ["Si", "4a", 0, 0.3835, 0.4706], ["Si", "4a", 0, 0.4527, 0.161]]}}, "values": {"formation_energy_eV_per_atom": -0.863, "energy_above_hull_meV_per_atom": 46, "cohesive_energy_eV_per_atom": 5.71, "band_gap_eV": 0.0, "states_at_fermi_level_per_eV_per_atom": 0.16, "unenhanced_sommerfeld_coefficient_mJ_per_K2_per_mol_of_atoms": 0.38, "density_g_per_cm3": 8.59, "volume_Å3_per_atom": 15.77, "magnetic_order": "none", "formation_energy_with_spin_orbit_eV_per_atom": -0.86, "band_gap_with_spin_orbit_eV": 0.0, "states_at_fermi_level_with_spin_orbit_per_eV_per_atom": 0.17, "dimensions_of_bonding": 3, "is_polar": true, "nearest_neighbours_Å": {"Pt–Si": 2.37, "Sc–Pt": 2.68, "Sc–Si": 2.78}, "neighbours": {"Sc1": "6 Pt at 2.68 to 3.29 Å, 8 Si at 2.78 to 3.14 Å and 2 Sc at 3.47 Å", "Sc2": "10 Si at 2.78 to 3.44 Å and 6 Pt at 3.03 to 3.22 Å", "Pt1": "6 Si at 2.37 to 2.60 Å and 4 Sc (1 at 2.68, 2 at 3.03 and 1 at 3.29 Å)", "Pt2": "7 Si at 2.45 to 2.56 Å and 3 Sc (2 at 3.14 and 1 at 3.22 Å)", "Pt3": "5 Si at 2.39 to 2.55 Å and 5 Sc (2 at 2.88, 2 at 3.07 and 1 at 3.10 Å)", "Si1": "3 Pt (2 at 2.39 and 1 at 2.47 Å), 1 Si at 2.66 Å and 4 Sc (2 at 2.78, 1 at 2.96 and 1 at 3.09 Å)", "Si2": "4 Pt (1 at 2.37, 1 at 2.49 and 2 at 2.56 Å), 5 Si (1 at 2.82, 2 at 2.84 and 2 at 3.04 Å) and 3 Sc (1 at 3.00 and 2 at 3.09 Å)", "Si3": "3 Pt (2 at 2.45 and 1 at 2.50 Å), 4 Si (1 at 2.66, 1 at 2.82 and 2 at 2.84 Å) and 3 Sc (2 at 2.79 and 1 at 3.09 Å)", "Si4": "4 Pt (2 at 2.50 and 2 at 2.60 Å), 1 Si at 2.63 Å and 3 Sc (2 at 3.04 and 1 at 3.44 Å) [4 more Si at 3.04 to 3.36 Å]", "Si5": "4 Pt (2 at 2.50, 1 at 2.51 and 1 at 2.55 Å), 1 Si at 2.63 Å and 5 Sc (2 at 2.78, 1 at 3.11 and 2 at 3.14 Å) [2 more Si at 3.11 Å]"}, "shortest_distances_of_other_pairs_Å": {"Pt–Pt": 3.85}, "lowest_mixture_of_other_formulas": [{"formula": "Sc5Pt9Si7", "space_group": "P-6", "share_of_atoms": 0.525, "formation_energy_eV_per_atom": -1.187, "structure_is_from": "the Materials Project"}, {"formula": "Si", "share_of_atoms": 0.25}, {"formula": "ScPtSi", "space_group": "Pnma", "share_of_atoms": 0.225, "formation_energy_eV_per_atom": -1.272, "structure_is_from": "the Materials Project"}], "energy_above_that_mixture_meV_per_atom": 46}, "notes_on_the_results": {"notes": ["No lower state came from starting with parallel or opposed spins.", "It has no gap, as the valence and conduction bands overlap, by at least 0.46 eV.", "With spin–orbit coupling it has no gap, as the valence and conduction bands overlap by at least 0.34 eV. Without it there is none, as they overlap by at least 0.46 eV. The two overlaps come from different k-points, so a change in them needn't all be the coupling's."]}, "run_times": {"relaxation_and_ground_state": ["The learned potential PET-MAD, first guess at the structure, which DFT may not use (20 atoms): 18 s on 4 vCPUs (AMD EPYC).", "r²SCAN single point, 5 runs (20 atoms): from 24 s (162 k-points, light settings) to 83 s (36 k-points, spin-polarised) on 4 vCPUs, summing to 4.2 min.", "r²SCAN single point, 6 runs (light settings): from 9 s (20 atoms, 192 k-points) to 5.4 min (40 atoms, 96 k-points, spin-polarised) on 16 vCPUs (AMD EPYC), summing to 8.0 min.", "r²SCAN single point, 2 runs (40 atoms, 60 k-points, spin-polarised, light settings): 4 s each on one H100 GPU.", "r²SCAN relaxation (20 atoms, 120 k-points, 8 steps): 45 s on 16 vCPUs (AMD EPYC).", "r²SCAN single point with band energies, 2 runs (20 atoms, 144 k-points): 52 s (bands at 49 k-points) and 65 s (bands at 168 k-points) on 16 vCPUs (AMD EPYC).", "r²SCAN single point with band energies (20 atoms, 144 k-points, bands at 454 k-points): 5 s on one H100 GPU.", "r²SCAN single point with band energies (20 atoms, 144 k-points, bands at 11 k-points): 29 s on 4 vCPUs (AMD EPYC 9R45).", "r²SCAN single point with density of states (20 atoms, 100 k-points, 800-point k-mesh for the density of states): 24 s on 16 vCPUs (AMD EPYC).", "r²SCAN+SOC single point with density of states (20 atoms, 100 k-points, 800-point k-mesh for the density of states): 6 s on one H100 GPU.", "r²SCAN+SOC single point with band energies (20 atoms, 100 k-points, bands at 14 k-points): 39 s on 16 vCPUs (AMD EPYC).", "Together these used 3.5 vCPU-hours and 20 s of an H100."]}}